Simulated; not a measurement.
{"formula": "Sr3Cu2Sc2O5S2", "space_group": "I4/mmm", "property": "Seebeck coefficient against doping and temperature", "of": {"carriers": "electrons"}, "method": {"name": "Boltzmann equation at a constant relaxation time, on HSE06's bands with spin–orbit coupling, as our own script fitted them to its levels and r²SCAN's", "program": "The DFT code and BoltzTraP2 26.3.1", "known_error": "In our only tests with gaps over 1 eV in r²SCAN, on three oxides and TiCoSb, whose gaps reach 2.2 eV, it fell short of all 14 measured coefficients, typically by a third. Our checks add no k-points between the lines that a note describes, so a value can occasionally be off by several times what they show, above all where many bands cross near an edge, as in a supercell."}, "notes": ["Each mass is that of one parabolic band with as many electrons and the same conductivity or Seebeck coefficient.", "The values without an axis are for grains of all orientations side by side.", "While one sign of carrier conducts, the coefficient depends on how the relaxation time changes with energy, and not on its length. The second set of values has scattering in proportion to the density of states, which in doped crystals missed measurements by more, nearly always falling short, and sometimes had the wrong sign.", "Doping only moves the Fermi level in the static crystal's bands, which is crude at 10²¹ per cm³. Phonon drag and polarons are left out, and whether the crystal can be so doped or so heated isn't calculated.", "The remaining notes are on the crystal's structure and ground state.", "r²SCAN puts Cu's and Ag's filled d levels too high, so such a compound's gap is typically 0.8 to 1.5 eV too narrow, and can close."], "caution": "Some of these results are doubtful; see the notes after them.", "structure": {"cell": {"a": 4.068, "c": 25.936}, "sites": [["Sr", "2a", 0, 0, 0], ["Sr", "4e", 0, 0, 0.1445], ["Cu", "4d", 0, 0.5, 0.25], ["Sc", "4e", 0, 0, 0.4237], ["O", "2b", 0, 0, 0.5], ["O", "8g", 0, 0.5, 0.0864], ["S", "4e", 0, 0, 0.3009]], "relaxed_in": "r²SCAN", "starting_structure": "a measured one from the Crystallography Open Database"}, "values": {"net_doping_per_cm3": [1e+18, 1e+19, 1e+20, 1e+21], "seebeck_coefficient_microvolt_per_K": {"300 K": [-369, -182, -56, null], "600 K": [-462, -268, -105, null], "900 K": [-519, -323, -147, null]}, "seebeck_coefficient_with_scattering_by_density_of_states_microvolt_per_K": {"300 K": [-320, -137, -19, null], "600 K": [-404, -211, -55, null], "900 K": [-456, -261, -88, null]}, "seebeck_coefficient_by_axis_microvolt_per_K": {"a": {"300 K": [-370, -184, -63, null], "600 K": [-469, -276, -116, null], "900 K": [-530, -334, -159, null]}, "c": {"300 K": [-367, -178, -35, null], "600 K": [-443, -248, -66, null], "900 K": [-482, -285, -93, null]}}, "conductivity_over_relaxation_time_1e18_per_ohm_m_s": {"300 K": [0.07, 0.69, 5.7, null], "600 K": [0.063, 0.62, 5.3, null], "900 K": [0.056, 0.55, 4.9, null]}, "conductivity_over_relaxation_time_by_axis_1e18_per_ohm_m_s": {"a": {"300 K": [0.076, 0.74, 6.5, null], "600 K": [0.07, 0.69, 6.3, null], "900 K": [0.065, 0.64, 5.9, null]}, "c": {"300 K": [0.059, 0.58, 4.1, null], "600 K": [0.05, 0.48, 3.4, null], "900 K": [0.039, 0.37, 2.7, null]}}, "fermi_level_above_the_conduction_band_bottom_eV": {"300 K": [-0.05, 0.03, 0.18, null], "600 K": [-0.15, -0.02, 0.16, null], "900 K": [-0.28, -0.1, 0.13, null]}, "conductivity_mass_in_electron_masses": {"300 K": [0.4, 0.41, 0.49, null], "600 K": [0.45, 0.45, 0.53, null], "900 K": [0.5, 0.51, 0.58, null]}, "seebeck_mass_in_electron_masses": {"300 K": [0.38, 0.38, 0.41, null], "600 K": [0.39, 0.39, 0.41, null], "900 K": [0.41, 0.41, 0.42, null]}, "highest_power_factor_over_relaxation_time_1e10_W_per_m_K2_s": {"300 K": 2.4, "600 K": 6.3, "900 K": 13}, "doping_at_that_power_factor_per_cm3": {"300 K": 2e+19, "600 K": 5e+19, "900 K": 8e+20}, "seebeck_coefficient_at_that_power_factor_microvolt_per_K": {"300 K": -134, "600 K": -145, "900 K": -77}, "with_a_coefficient_of_at_least_100_microvolt_per_K": {"highest_power_factor_over_relaxation_time_1e10_W_per_m_K2_s": {"900 K": 10}, "doping_at_that_power_factor_per_cm3": {"900 K": 9e+19}, "seebeck_coefficient_at_that_power_factor_microvolt_per_K": {"900 K": -152}}, "gap_of_these_bands_eV": 3.09}, "ground_state": {"method": "r²SCAN", "program": "dft", "energy_above_hull_meV_per_atom": 46, "magnetic_order": "none"}, "notes_on_the_results": {"notes": ["The bands are r²SCAN's, corrected by a fit to HSE06's own levels at 36 k-points. Near the edges the fit misses a point that is left out of it by about 4 meV, on average.", "The bands have a gap of 3.09 eV, against a gap of 2.24 eV in r²SCAN with spin–orbit coupling.", "The sums count the calculated bands' states within 1.2 eV of the band edges, with BoltzTraP2's limit on the Fermi function's argument (fd._FD_XMAX) set to 60. For the second set, our script finds the mean squared velocity at each energy in bins of 0.005 meV, on up to eight randomly shifted k-meshes.", "BoltzTraP2 interpolated the bands from 149 k-points that symmetry leaves distinct, and misses further points near the edges by about 1 meV. The crystal's lattice planes lie up to 13.0 Å apart, so each k-point near a band edge was put on a line of 12 across the zone, at right angles to those planes. As a check, the sums were repeated with lines of half as many, and with a Fourier series that is smoother from one line to the next, each time with other random shifts. That changes the given tables of Seebeck coefficients and conductivities by 1% or less, with a coefficient's size taken as at least 86 μV/K and at most 500.", "A null Seebeck coefficient at one doping is where the Fermi level would lie over 0.5 eV beyond the gap, which wasn't calculated.", "The highest power factor is sought among the dopings of 10¹⁷ to 10²¹ per cm³ that give the coefficient the carriers' own sign, and leave the Fermi level within 0.5 eV of the gap. At 900 K it is still rising at one of those limits. At 900 K its coefficient is under 100 μV/K in size, so the carriers' own conduction of heat would leave a poor thermoelectric."]}, "run_times": {"this_property": ["r²SCAN+SOC single point with band energies, 5 runs (14 atoms, 49 k-points): from 11 s (bands at 7 k-points) to 35 s (bands at 87 k-points) on 16 vCPUs, summing to 1.7 min.", "Gaussian-process model of a hybrid's correction to the bands, 3 runs: 1 to 2 s each on 4 vCPUs (Intel Xeon), summing to 5 s.", "HSE06+SOC single point with band energies, 2 runs (14 atoms, 25 k-points, light settings): 2.1 min (bands at 12 k-points) and 2.8 min (bands at 18 k-points) on 16 vCPUs (AMD EPYC).", "BoltzTraP2, band interpolation and Boltzmann transport, 3 runs (14 atoms, 9 bands): from 15 s (90 irreducible k-points) to 16 s (149 irreducible k-points) on 4 vCPUs (AMD EPYC), summing to 46 s.", "Together these used 1.8 vCPU-hours."]}}